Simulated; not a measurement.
{"step": "HCl* → Cl* + H*", "covered_by": "Cl*, 6 in the cell, or 5.7 a nm²", "face": "δ-Ni₂Si(100)", "about": "Part of a network of reactions for the thermal atomic layer deposition of Ni2Si on itself. The slab was cut from the crystal at rev-vdW-DF2's lattice (a = 5.016, b = 3.715, c = 7.040 Å), and is 6.9 Å thick, with its lowest 44% of atoms held and Ni outermost. In rev-vdW-DF2 it had the lowest surface energy, by only 1 to 3%, of 57 endings of 9 low-index faces that aren't polar, each in its smallest cell, at chemical potentials midway between those of the film's equilibria with its two neighbouring solids. In rev-vdW-DF2's tests of this slab with Cl, CO and an adatom, a finer k-mesh than the energies' moved an energy of adsorption by up to 0.007 eV (0.5%), a wider cell (where the site was the same) by 0.009 eV (0.7%), and more held layers by 0.07 eV (5.0%), where the percentages are of those energies' mean size. The film is taken to be this form of the crystal, though it may grow in another, or be amorphous.", "method": "Plane-wave PAW DFT in our DFT code. rev-vdW-DF2 made the structures and vibrations, from starts that learned potentials proposed, and r²SCAN+rVV10, optB88-vdW and RPBE are single points on those structures. optB88-vdW is close kin to rev-vdW-DF2, so their agreement shows little. RPBE has no dispersion, so it binds large fragments too weakly, to the slab and to each other. A star marks what is adsorbed. Energies are electronic, with no zero-point energy unless they say so. PET-MAD ran with D3 dispersion. The slab is Ni48Si24, with its lowest 32 atoms held, in a cell of 1.05 nm² by 22.5 Å, with a dipole correction. Its k-mesh is 2×2 shifted for structures and 3×3 for energies, which are extrapolated from a Gaussian smearing of 0.2 eV. Each energy had a search for lower electronic states. rev-vdW-DF2's also tested for a magnet, and the other methods have spin only where it found one. In a bond or a structure the slab's atoms are marked (s) and the layer's (l), and z is from the slab's highest atom under the layer alone. Atoms count as bonded within 1.22 times the sum of their covalent radii plus 0.1 Å, and hollows of different stacking aren't told apart. Wavenumbers are with the slab held still, so by the reduced mass the stretch of a bond to one of its atoms is too low, by up to about half where that atom is much the lighter. The layer is held still too, so the stretch of a heavy atom's bond to one of its light atoms can be several times too low. The layer's copies are spectators, and whatever the equation names is added to them. Every structure has that same count, which stay whole on the slab but are arranged anew, and its energy is taken against the layer alone, as its own search arranged it, which needn't be the lowest way. What is added can squeeze the spectators into the rest of a small cell, which can cost more than on a wide face at this coverage. Only a metal atom that is added, bare or in a complex, may bond to spectators, and not if one of its ligands is their like. Any other bond to one counts as another species, and so as another step. Whether such a layer would form, or last at a process's temperature, isn't tested here. Each reactant and product is at its lowest found, in a cell of its own with the whole layer.", "the_layer_alone_in_rev-vdW-DF2": {"copies_by_their_bonds": {"Cl to 2 Ni": 4, "Cl to 1 Ni and 1 Si": 2}}, "search": "The learned potential PET-MAD began 18 scans and 40 guesses with the bonds half made, tried tops in 64 further arrangements of the spectators, and refined the lowest. DFT tried 3 of its lowest paths, and a lower one may exist. Moves between sites, of the spectators too, are taken to be faster than the step.", "known_errors": ["Against 15 barriers of small molecules on Ru, Rh, Ir and NiAl, derived from measurements (three are those of functionals that match molecular beams, one of them RPBE), the mean absolute error was 0.41 eV (46% of the mean size) in rev-vdW-DF2, 0.50 (55%) in r²SCAN+rVV10, 0.35 (39%) in optB88-vdW and 0.16 (18%) in RPBE. On average rev-vdW-DF2 put the 7 from the gas 0.56 eV (77%) too low, the 5 splittings on the surface 0.29 eV (31%) too low and the 3 recombinations 0.28 eV (22%) too high. In rev-vdW-DF2, 29 differences between them of over 0.2 eV (0.87 on average) were 58% off, and 86% had the right sign. So rev-vdW-DF2 missed our pass mark (0.2 eV and 25%, with differences under 50% off and 85% right in sign). RPBE met it. Trends between faces are barely tested. No measured case had a halogen, a precursor or a large ligand, or was on Mo or a silicide.", "That check is of clean faces. Among spectators only two values were checked, water's binding among O on Ru and CO's barrier to burning among O on Rh (with 0.44 of a layer, against the measured 0.5), and the mean absolute error was 0.18 eV (20% of the mean size) in rev-vdW-DF2, 0.33 (37%) in r²SCAN+rVV10, 0.18 (21%) in optB88-vdW and 0.27 (30%) in RPBE. These are too few for a pass.", "A lower arrangement may exist. A fragment that is no step's reactant has seldom had such a start.", "Of 161 random states and tops on covered faces, a search twice as long from another seed found one lower by over 0.1 eV for 29 (18%), by 1.12 eV at most, and only a higher one for 25. It found one for 1 of the 2 that had none.", "In 14 random cases with no spin in the narrower cells, VASP's r²SCAN+rVV10 gave the saddles' heights over their two ends within 0.008 eV of this program's on average (1.0% of their mean size), and 0.04 eV at worst."], "outcome": "The top is a saddle that was converged on DFT's forces, with a negative curvature along its mode. DFT relaxations from its two sides gave the structures before and after it. Those could stop at 0.05 eV/Å, so either may be a shelf and no true minimum.", "top_above_the_reactants_eV": {"covered": {"rev-vdW-DF2": 0.36, "r²SCAN+rVV10": 0.34, "optB88-vdW": 0.4, "RPBE": 0.38, "range": "0.06 eV, 16% of their mean size (0.06 eV without RPBE)"}}, "top_above_the_free_molecule_eV": {"covered": {"rev-vdW-DF2": -0.4, "r²SCAN+rVV10": -0.57, "optB88-vdW": -0.37, "RPBE": 0.13, "range": "0.70 eV, 190% of their mean size (0.20 eV without RPBE)", "signs": "differ, but only by RPBE's"}, "clean": {"rev-vdW-DF2": -0.43, "r²SCAN+rVV10": -0.54, "optB88-vdW": -0.42, "RPBE": -0.06}}, "top_above_the_products_eV": {"covered": {"rev-vdW-DF2": 0.83, "r²SCAN+rVV10": 0.94, "optB88-vdW": 0.83, "RPBE": 0.7, "range": "0.24 eV, 29% of their mean size (0.11 eV without RPBE)"}, "clean": {"rev-vdW-DF2": 1.12, "r²SCAN+rVV10": 1.21, "optB88-vdW": 1.11, "RPBE": 1.0}}, "reaction_energy_eV": {"covered": {"rev-vdW-DF2": -0.47, "r²SCAN+rVV10": -0.6, "optB88-vdW": -0.43, "RPBE": -0.32, "range": "0.28 eV, 62% of their mean size (0.17 eV without RPBE)", "signs": "agree"}}, "rise_of_the_top_from_the_clean_face_eV": {"rev-vdW-DF2": 0.04, "r²SCAN+rVV10": -0.03, "optB88-vdW": 0.04, "RPBE": 0.19, "range": "0.22 eV, of values near zero (0.07 eV without RPBE)", "signs": "too near zero to tell"}, "rates": {"about": "By transition-state theory, at kT/h over the highest in free energy of the top and the two sides, with no tunnelling, diffusion or count of equivalent paths. Where two fragments meet, a constant is per site, and is to be multiplied by both coverages. The adsorbate's atoms vibrate harmonically on a rigid slab, with imaginary modes and those under 50 cm⁻¹ raised to that, which understates the entropy of what is loosely bound. They leave out the layer's own vibrations and the entropy of its arrangements.", "°C": [200, 300, 400], "forward": {"rev-vdW-DF2_zero_point_change_to_the_top_eV": -0.1, "rev-vdW-DF2_prefactor_over_the_top_at_300_°C_per_s": "1.7e+13", "log10_rate_constant_per_s": {"rev-vdW-DF2": [10.4, 11.0, 11.4], "r²SCAN+rVV10": [10.6, 11.1, 11.5], "optB88-vdW": [9.9, 10.6, 11.0], "RPBE": [10.2, 10.8, 11.2], "range": [0.7, 0.5, 0.5], "range_without_RPBE": [0.7, 0.5, 0.5]}}, "backward": {"rev-vdW-DF2_zero_point_change_to_the_top_eV": -0.08, "rev-vdW-DF2_prefactor_over_the_top_at_300_°C_per_s": "3.0e+13", "log10_rate_constant_per_s": {"rev-vdW-DF2": [5.4, 6.9, 7.9], "r²SCAN+rVV10": [4.2, 5.9, 7.1], "optB88-vdW": [5.4, 6.9, 7.9], "RPBE": [6.8, 8.0, 8.9], "range": [2.6, 2.1, 1.8], "range_without_RPBE": [1.2, 1.0, 0.8]}}, "from_the_gas": {"about": "Of an ideal gas that is trapped at every collision, and then either leaves or takes this step, on 15 sites a nm². It assumes a free way to where the path begins, which may be a ready hole in the layer, so the real chance may be orders of magnitude lower.", "collisions_per_site_and_s_at_10_Pa": [13000.0, 12000.0, 11000.0], "log10_chance_per_collision_if_the_way_in_is_free": {"rev-vdW-DF2": [0.0, 0.0, 0.0], "r²SCAN+rVV10": [0.0, 0.0, 0.0], "optB88-vdW": [0.0, 0.0, 0.0], "RPBE": [-2.9, -2.6, -2.4], "range": [2.9, 2.6, 2.4], "range_without_RPBE": [0.0, 0.0, 0.0]}}}, "in_rev-vdW-DF2": {"apart": {"HCl*": "Cl to 1 Ni", "Cl*": "Cl to 2 Ni", "H*": "H to 2 Ni"}, "along_the_path": {"before": {"eV_against_the_top_on_the_structures_mesh": -0.36, "parting_Cl1–H2_Å": 1.36, "bonded": "Cl to 1 Ni"}, "top": {"eV_against_the_top_on_the_structures_mesh": 0.0, "parting_Cl1–H2_Å": 1.56, "bonded": "Cl to 1 Ni; H to 1 Ni"}, "after": {"eV_against_the_top_on_the_structures_mesh": -0.86, "parting_Cl1–H2_Å": 3.19, "bonded": "Cl to 1 Ni and 1 Si; H to 2 Ni"}}, "at_the_top": {"bonds_to_the_slab_Å": {"Cl1–Ni(s)": [2.26], "H2–Ni(s)": [1.69]}, "own_bonds_Å": {"Cl1–H2": 1.56}, "bader_charge_e": -0.2, "bader_charges_e": {"Cl1": -0.33, "H2": 0.13}, "work_function_eV": {"the_layer_alone": 5.86, "with_it": 5.87}, "wavenumbers_cm-1": "486i 60 60 280 356 1174", "to_the_nearest_spectators_Å": ["H2–Cl(l) 3.96", "Cl1–Cl(l) 3.98", "Cl1–Cl(l) 4.00"], "structure_Å": "Cl1 0.00 0.00 2.11; H2 0.69 0.73 0.92; Ni(s) -0.22 -0.24 -0.12; Cl(l) 3.40 3.58 1.40; Cl(l) -1.67 3.55 1.49; Cl(l) 3.66 -1.49 1.49"}}, "notes": ["On the clean face, the saddle's mode hardly changes the reacting Cl–H distance, so it's mainly another motion, such as a turn, a slide or an approach to the slab."], "doubts": ["The barrier to getting through the layer from the gas has no estimate here, and may be what limits this step."], "notes_on_the_results": {"doubts": ["In rev-vdW-DF2 2 of 5 starts of HCl* didn't stay as they were. The lowest of those bonded to a spectator, or changed or pushed off one, 0.16 eV above the given state."]}, "run_times": ["a search for a fragment's layers with the learned potential PET-MAD (86 atoms): 2,637 s on 16 vCPUs (AMD EPYC).", "anneals by molecular dynamics, and relaxations with a learned potential, and not DFT (78 atoms): 63 s on one shared H100.", "relaxations with a learned potential, and not DFT (78 atoms): 1 s on one shared H100.", "rev-vdW-DF2 relaxation of a slab in our DFT code, 4 runs (78 atoms): 54 to 76 s each on 16 vCPUs (AMD EPYC).", "rev-vdW-DF2 single point on a slab in our DFT code, with a search for lower electronic states, 3 runs (78 to 80 atoms): 32 to 285 s each on 16 vCPUs (AMD EPYC, Intel Xeon).", "a search for a fragment's poses with the learned potential PET-MAD (74 atoms): 149 s on 16 vCPUs (AMD EPYC).", "a search for a step's saddles with the learned potential PET-MAD, 2 runs (74 to 80 atoms): 1,109 to 1,496 s each on 16 vCPUs (AMD EPYC, Intel Xeon).", "a search for a fragment's poses among spectators with the learned potential PET-MAD (80 atoms): 252 s on 16 vCPUs (AMD EPYC).", "rev-vdW-DF2 search for a saddle and its ends in our DFT code, with the learned potential PET-MAD choosing the steps (80 atoms): 1,332 s on 16 vCPUs (Intel Xeon).", "r²SCAN+rVV10 single point on a slab in our DFT code, with a search for lower electronic states, 2 runs (78 to 80 atoms): 168 to 183 s each on 16 vCPUs (AMD EPYC, Intel Xeon).", "optB88-vdW single point on a slab in our DFT code, with a search for lower electronic states, 2 runs (78 to 80 atoms): 41 to 46 s each on 16 vCPUs (AMD EPYC).", "RPBE single point on a slab in our DFT code, with a search for lower electronic states, 2 runs (78 to 80 atoms): 33 to 54 s each on 16 vCPUs (AMD EPYC).", "rev-vdW-DF2 force constants of an adsorbate by finite differences in our DFT code (80 atoms): 365 s on 16 vCPUs (Intel Xeon)."]}